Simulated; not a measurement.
{"formula": "Ba(OH)2·H2O", "space_group": "Pmc2_1", "property": "surface energy and band edges", "of": {"face": "(1 2 0)", "termination": "H, with half a plane of O2H2 at 0.93 Å, half a plane of O2H2 at 1.20 Å, O at 1.39 Å, Ba at 1.58 Å, H at 2.03 Å and H at 2.45 Å beneath it as cut"}, "method": {"name": "r²SCAN+rVV10 on a slab, with HSE06 for the band edges that are marked so", "program": "dft", "known_error": "In our tests on ten faces, ionisation energies were on average 0.4 eV off in HSE06 and 0.8 in r²SCAN, and up to 1.1 and 1.7 too low (MgO), and seven faces' affinities 0.3 and 0.4 eV off on average, and up to 0.9 and 1.2; the surface energy is untested."}, "notes": ["The band edges are the crystal's own, and leave out the face's states in the gap.", "Layers, chains or molecules can stay where the learned potential left them, with forces under the limit, so the outer atoms' moves are unsure.", "The cut isn't flat, but goes round some atoms.", "The cut breaks 8.8 Ba–O (2.78 to 2.82 Å) bonds per nm², besides 11.8 H···O (1.63 to 2.23 Å) hydrogen bonds, for the two new faces together.", "The slab is bare and stoichiometric. A learned potential (PET-OMat) chose its cut and starting positions, from which r²SCAN+rVV10 relaxed it, with its middle held. A reconstruction may have been missed.", "The remaining notes are on the crystal's structure and ground state.", "The gap in r²SCAN+rVV10 is typically 20 to 30% too narrow, by our tests."], "caution": "Some of these results are doubtful; see the notes after them.", "values": {"surface_energy_J_per_m2": 0.55, "ionisation_energy_eV": 5.68, "electron_affinity_eV": 0.78, "ionisation_energy_hse06_eV": 6.47, "electron_affinity_hse06_eV": 0.31, "gap_at_face_eV": 4.65, "empty_surface_states_below_conduction_bottom_eV": 0.25, "tensile_surface_stress_averaged_over_directions_N_per_m": 0.6, "outer_atoms_move_out_from_slab_middle_A": {"H": -0.49}}, "structure": {"cell": {"a": 3.914, "b": 6.259, "c": 6.77}, "sites": [["Ba", "2a", 0, 0.1503, 0], ["O", "2a", 0, 0.2925, 0.3934], ["O", "2b", 0.5, 0.0613, 0.7176], ["O", "2b", 0.5, 0.4717, 0.0336], ["H", "2b", 0.5, 0.1916, 0.6407], ["H", "2b", 0.5, 0.4843, 0.1759], ["H", "4c", 0.2004, 0.3732, 0.448]], "relaxed_in": "r²SCAN+rVV10", "starting_structure": "a calculated one from the Materials Project", "slab": {"atoms": 128, "thickness_A": 19.6, "surface_cell": {"a": 6.77, "b": 10.02, "gamma": 90.0}}}, "ground_state": {"method": "r²SCAN+rVV10", "program": "dft", "energy_above_hull_meV_per_atom": 0, "magnetic_order": "none"}, "notes_on_the_results": {"notes": ["Relaxing moves H atoms by up to 2.0 Å, so the values are of a face that has rearranged, and may no longer end as it was cut.", "The lowest of the face's empty states lies only 1.03 eV under the vacuum level, and so may reach well outside the face.", "Another cut of this face gives 0.55 J/m²."]}, "run_times": {"this_property": ["The learned potential PET-OMat, first guess at the structure, which DFT may not use (16 atoms): 13 s on 4 vCPUs (AMD EPYC).", "The learned potential PET-OMat, screening and relaxations of candidate slabs, 5 runs (at most 128 atoms): from 2.9 min (1 face) to 12 min (13 faces) on 16 vCPUs (AMD EPYC), summing to 27 min.", "r²SCAN+rVV10 relaxation in a fixed cell, 10 runs (cell with vacuum): from 15 s (32 atoms, 15 k-points, 6 steps) to 59 s (80 atoms, 6 k-points, 12 steps) on 16 vCPUs (AMD EPYC), summing to 6.7 min.", "r²SCAN+rVV10 single point, 7 runs: from 10 s (16 atoms, 72 k-points) to 25 s (32 atoms, 18 k-points, cell with vacuum) on 4 vCPUs (AMD EPYC), summing to 98 s.", "r²SCAN+rVV10 single point, 19 runs: from 10 s (64 atoms, 4 k-points, cell with vacuum) to 1.9 min (80 atoms, 84 k-points, cell with vacuum) on 16 vCPUs, summing to 9.7 min.", "r²SCAN+rVV10 single point with band energies, 5 runs (cell with vacuum): from 30 s (48 atoms, 18 k-points, bands at 26 k-points) to 99 s (128 atoms, 6 k-points, bands at 14 k-points) on 16 vCPUs (AMD EPYC), summing to 5.3 min.", "r²SCAN+rVV10 single point with band energies, 2 runs (16 atoms, bands at 1 k-point): 9 s (45 k-points) and 9 s (54 k-points) on 4 vCPUs (AMD EPYC).", "HSE06 single point with band energies (16 atoms, 45 k-points, bands at 3 k-points): 18 s on 16 vCPUs (AMD EPYC).", "HSE06 single point, 5 runs (cell with vacuum): from 25 s (32 atoms, 8 k-points) to 60 s (80 atoms, 4 k-points) on 16 vCPUs (AMD EPYC), summing to 3.7 min.", "Together these used 14 vCPU-hours.", "These runs were for 7 cuts of its faces together."]}}